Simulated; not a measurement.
{"formula": "K3Na3ScBr8", "space_group": "R-3m", "property": "refractive index and optical absorption", "method": {"name": "r²SCAN+rVV10 by independent particles, moved to HSE06's gap, without excitons, local fields, phonons or spin–orbit coupling", "program": "dft", "known_error": "We have no test on magnets, and in our tests on 54 other crystals with direct gaps over 1.2 eV, it missed the refractive index measured below the gap by 3% on average."}, "notes": ["The onsets share the error of HSE06's gap. We have no test on such magnets, and in our tests on 44 magnetic insulators of 3d metals HSE06 missed the measured gap by 0.7 eV on average.", "Coordinates of k are in the reciprocal axes of the conventional cell.", "The remaining notes are on the crystal's structure and ground state.", "Without a U, the gap in r²SCAN+rVV10 of a compound with moments on an open d shell can be several times too narrow.", "r²SCAN+rVV10 can choose the wrong magnetic order, or give one to a crystal that really has none."], "caution": "Some of these results are doubtful; see the notes after them.", "structure": {"cell": {"a": 8.571, "c": 22.098}, "sites": [["K", "9d", 0.5, 0, 0.5], ["Na", "9e", 0.5, 0, 0], ["Sc", "3a", 0, 0, 0], ["Br", "6c", 0, 0, 0.259], ["Br", "18h", 0.1583, 0.8417, 0.0693]], "relaxed_in": "r²SCAN+rVV10", "starting_structure": "a calculated one from the Alexandria database"}, "values": {"refractive_index_at_long_wavelengths": 1.67, "electronic_permittivity": 2.8, "refractive_index_at_589_nm": 1.69, "refractive_index_at_589_nm_by_polarisation": {"across c": 1.68, "along c": 1.7}, "birefringence_at_long_wavelengths": 0.019, "birefringence_at_589_nm": 0.017, "abbe_number": null, "onset_of_direct_absorption_at_1_per_μm_eV": 1.67, "onset_above_band_gap_eV": 0.1, "onset_of_direct_absorption_at_10_per_μm_eV": 6.19, "direct_absorption_at_589_nm_per_μm": 0.14, "efficiency_of_an_ideal_solar_cell_0.5_μm_thick_by_direct_absorption_percent": 7.1}, "ground_state": {"method": "r²SCAN+rVV10", "program": "dft", "energy_above_hull_meV_per_atom": 41, "magnetic_order": "ferromagnetic", "kind_of_order_is_decided_in_this_method": false}, "notes_on_the_results": {"notes": ["Every transition is moved up by 0.97 eV, which makes the least direct gap 1.67 eV, as in HSE06. The band gap in HSE06 is 1.56 eV, and without phonons nothing is absorbed between the two.", "The transition across r²SCAN+rVV10's least direct gap, at the zone-boundary point k = (0, 0.5, 1), is forbidden or nearly so: its Kane energy 2|p|²/m is under 0.01 eV. No transition at that point up to 3.0 eV higher has a mean Kane energy of 1 eV.", "Up to 9 eV, the mean ε₂, smoothed by 0.1 eV, has a peak of 0.27 at 4.4 eV.", "Light of 589 nm lies above the direct gap, so the index there is the real part of a complex one, which we haven't tested and which can change fast with the wavelength. The mean index rises by 0.0423 from 656 to 486 nm, for an Abbe number of 16.2, which doesn't count, since the crystal absorbs at or near those wavelengths.", "Sunlight (AM1.5G) offers 26.8 mA/cm² above the band gap of 1.56 eV, of which a film 500 nm thick on a mirror, with no reflection at its front, absorbs 6.3 by direct transitions. With only the radiative loss of a perfect absorber with that gap, a film's efficiency would be 7.1%. That is as uncertain as the absorption near the edge.", "The shift exceeds the gap that it corrects, so the strength of the absorption near the edge is uncertain. Where that absorption is strong, the index is uncertain too, even at long wavelengths. In a magnet one shift for all transitions is crude, and those within an ion's own shell, which colour many such crystals, are missing.", "The remaining notes are on the crystal's structure and ground state.", "The magnetic order is undecided, since the lowest states are too close to rank with confidence. The spins lie 8.6 Å or more apart and hardly couple, so they would be paramagnetic at all but the lowest temperatures."]}, "run_times": {"this_property": ["HSE06 single point with band energies (15 atoms, 16 k-points, bands at 3 k-points, spin-polarised): 46 s on 16 vCPUs (Intel Xeon).", "r²SCAN+rVV10 single point with independent-particle optics (15 atoms, 128 k-points, 148 bands, k·p interpolation between the k-points, spin-polarised): 60 s on 16 vCPUs (Intel Xeon).", "r²SCAN+rVV10 single point with independent-particle optics (15 atoms, 128 k-points, 1 k-point for the optics, 30 empty bands, spin-polarised): 45 s on 16 vCPUs (Intel Xeon).", "Together these used 40 vCPU-minutes."]}}